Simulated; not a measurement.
{"formula": "Ti2CS", "space_group": "P6_3/mmc", "property": "sound speeds, the Debye temperature, and rough estimates of the thermal conductivity", "method": {"name": "Christoffel's equation for sound, starting from the crystal as relaxed in OFR2", "program": "VASP 6.6.1", "run_in": "OFR2", "by_quantity": ["Debye temperature, longitudinal speed of sound, transverse speed of sound: OFR2, from the elastic constants"], "in_general": "The elastic constants, from strained cells in the ground state's own method, give the speeds and the Debye temperature. Cahill's model gives the conductivity of a glass, and Slack's formula a rough one for the crystal, with no scattering calculated and the anharmonicity guessed from Poisson's ratio. In our test on 51 measured crystals, with r²SCAN's elastic constants, Slack's was typically off by a factor of 2.6, either way. The ground state's own program gives the stresses. Our own scripts fit the elastic constants to them, and apply the published formulas."}, "values": {"longitudinal_sound_speed_of_a_polycrystal_in_km/s": 8.97, "shear_sound_speed_of_a_polycrystal_in_km/s": 5.45, "Debye_mean_of_the_sound_speeds_in_km/s": 6.01, "highest_sound_speed_in_any_direction_in_km/s": 9.27, "lowest_sound_speed_in_any_direction_in_km/s": 5.11, "acoustic_impedance_of_a_polycrystal_in_MRayl": 42.3, "Debye_temperature_from_the_elastic_constants_in_K": 775, "least_lattice_thermal_conductivity_at_300_K_by_Cahill's_model_in_W/(m_K)": 1.47, "lattice_thermal_conductivity_at_300_K_by_Slack's_formula_in_W/(m_K)": null}, "structure": {"cell": {"a": 3.188, "c": 11.192}, "sites": [["Ti", "4f", "1/3", "2/3", 0.5994], ["C", "2a", 0, 0, 0], ["S", "2c", "1/3", "2/3", 0.25]], "relaxed_in": "OFR2", "starting_structure": "a measured one from the Crystallography Open Database"}, "notes_on_the_results": {"notes": ["Sound, from the elastic constants by VASP's OFR2: in a polycrystal 8.97 km/s lengthwise and 5.45 in shear, from a bulk modulus of 192 GPa, a shear modulus of 140 GPa and a density of 4.71 g/cm³. Its acoustic impedance is 42.3 MRayl.", "The three waves' speeds in km/s are 8.63, 5.96 and 5.11 along a; 8.93, 5.96 and 5.96 along c. Over all directions they range from 5.11 to 9.27.", "Debye temperature: 775 K, from a mean speed of 6.01 km/s, which is over the single crystal's directions and weights the slowest waves most.", "Cahill's model gives 1.47 W/(m K) at 300 K for the conductivity that its lattice would have as a glass, which is roughly the least that it could have.", "In OFR2 it is a metal, whose electrons carry and scatter heat, so Slack's estimate is left out."]}, "run_times": {"this_calculation": ["The learned potential PET-OMat, finite-difference Hessian to precondition DFT's relaxation, 4 runs (8 atoms): 10 to 12 s each on 4 vCPUs (AMD EPYC), summing to 43 s.", "VASP, OFR2 relaxation in a fixed cell for the elastic constants, 2 runs (8 atoms, 2,646 k-points, 3 steps): 6.0 to 8.7 min each on 16 vCPUs (AMD EPYC).", "VASP, OFR2 relaxation in a fixed cell for the elastic constants, 2 runs (8 atoms, 2,646 k-points, 3 steps): 19 to 24 min each on 32 vCPUs (AMD EPYC).", "Together these used 27 vCPU-hours."]}}